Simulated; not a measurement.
{"formula": "K3PaV2O8", "space_group": "C2/m", "property": "magnetic ground state among collinear orders", "method": {"name": "r²SCAN", "program": "dft", "known_error": "On insulators without a U in our tests, it told rightly whether a magnet has a net moment or is an antiferromagnet in 124 of 135, missed measured ordered moments by 0.4 μB on average, and gave an order to 9 of 22 that really have none. Its competing phases and elements may have used any of our builds. Put on one zero, their energies agreed within 0.13 meV per atom in nine of ten, but about one magnetic run in fifty ended in another state."}, "notes": ["The moments are spins alone, and a site's is that within a sphere whose radius is about 0.4 of its atom's shortest bond.", "A label such as O2 counts that element's sites, in the structure's order.", "The values with spin–orbit coupling rest on a further run, with no atom moved and the spins started along c. All the others leave it out.", "Few compounds of Pa have been made, so a missing competing phase is likelier than usual."], "caution": "Some of these results are doubtful; see the notes after them.", "values": {"magnetic_order": "antiferromagnetic", "kind_of_order_is_decided_in_this_method": false, "net_moment_μB_per_formula_unit": 0.0, "site_moments_μB": {"V": [0.62, -0.62], "O2": [0.05, -0.05]}, "with_spin_orbit": {"sizes_of_spin_moments_μB": {"V": 0.62}}, "without_it_on_the_same_k_points": {"sizes_of_spin_moments_μB": {"V": 0.62}}, "list_of_orders": [{"order": "the ground state's order (spins opposed in all of the V–V pairs at 4.63 Å, none at 5.05 Å and none at 5.30 Å)", "energy_meV_per_magnetic_atom": -0.8}, {"order": "spins opposed in all of the V–V pairs at 4.63 Å, all at 5.05 Å and none at 5.30 Å", "energy_meV_per_magnetic_atom": -0.1}, {"order": "spins opposed in none of the V–V pairs at 4.63 Å, all at 5.05 Å and all at 5.30 Å", "energy_meV_per_magnetic_atom": 0.0}, {"order": "parallel spins", "energy_meV_per_magnetic_atom": 0}]}, "structure": {"cell": {"a": 10.246, "b": 5.979, "c": 7.589, "beta": 92.61}, "sites": [["K", "2a", 0, 0, 0], ["K", "4i", 0.324, 0, 0.3208], ["Pa", "2c", 0, 0, 0.5], ["V", "4i", 0.3443, 0, 0.7695], ["O", "4i", 0.1797, 0, 0.6549], ["O", "4i", 0.3253, 0, 0.984], ["O", "8j", 0.077, 0.2551, 0.323]], "relaxed_in": "r²SCAN", "starting_structure": "a calculated one from the Alexandria database"}, "ground_state": {"method": "r²SCAN", "program": "dft", "energy_above_hull_meV_per_atom": 76}, "notes_on_the_results": {"notes": ["By their coarse meshes of k-points, the list's energies can be several meV off.", "The crystal's relaxation began in space group P-3m1 with 14 atoms in the primitive cell, and didn't keep that symmetry.", "The magnetic order is undecided, since the lowest states are too close to rank with confidence. One of them has a net moment of 2.0 μB per formula unit, and the values are for another. Spins are opposed in all of the V–V pairs at 4.63 Å and in none at 5.05 Å.", "This is the lowest state found from 22 collinear starts. The list's distances and energies, per V, are from rougher runs with fewer k-points, on one structure close to the final one. With the two compared states relaxed and with the full k-points, this state lies 0.8 meV per V below parallel spins. In the rougher runs, an opposed order at 0.0 meV per V has a gap in r²SCAN that is 0.41 eV wider than parallel spins'. The list leaves out further states, from +2.9 up.", "The starting structure's symmetry leaves electrons in a partly filled degenerate level, so strains that split it were tried too, and led to this state. Parallel spins weren't found with the same distortion, so the small difference between the two may hold more than a coupling of the spins.", "Without a U, the gap in r²SCAN of a compound with moments on an open d shell can be several times too narrow."]}}